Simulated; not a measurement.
{"formula": "MgMnP", "space_group": "P4/nmm", "property": "magnetic moments under pressure", "method": {"name": "r²SCAN, from cells of slightly less and more volume with the shape and atoms relaxed, at 0 K", "program": "dft", "known_error": "In our tests of r²SCAN on three strongly magnetic metals, the net moment's fall with pressure was within 12% of the measured one in two of them, but three times too small in YFe₂, and in 29 crystals whose d ln m/d ln V was 1 or more, another meta-GGA found no magnetic order in half, and typically differed by a factor of two in the rest."}, "notes": ["r²SCAN can give V, Cr or Mn moments that are too large, or that the real metal lacks, and may then make it far too soft. In one test, on ten metals in which a third or more of the atoms were of those elements and had at least 1 μB, three bulk moduli were 24 to 43% below the measured ones, and the rest within 18%.", "The remaining notes are on the crystal's structure and ground state.", "A non-collinear magnetic order, of which none was calculated, may be lower.", "r²SCAN can give a metal moments that are too large, or that the real one lacks, and can choose the wrong order.", "r²SCAN's large moments on Mn made several metals' volumes over 5% too large in our tests."], "caution": "The crystal's structure or ground state is in some doubt; see the notes after the results.", "values": {"log_moment_slope_with_log_volume": 1.25, "hydrostatic_bulk_modulus_GPa": 67.2}, "structure": {"origin_choice": 2, "cell": {"a": 3.839, "c": 6.283}, "sites": [["Mg", "2c", 0.25, 0.25, 0.3401], ["Mn", "2a", 0.75, 0.25, 0], ["P", "2c", 0.25, 0.25, 0.754]], "relaxed_in": "r²SCAN", "starting_structure": "a calculated one from the Alexandria database"}, "ground_state": {"method": "r²SCAN", "program": "dft", "energy_above_hull_meV_per_atom": 67, "magnetic_order": "antiferromagnetic"}, "notes_on_the_results": {"notes": ["With 2% less and more volume (steps of 0.02 in ln V), and the shape and atoms relaxed, in the same magnetic order, the pressure changes by +1.36 and −1.33 GPa, which is a bulk modulus of 67.2 GPa. Each 1% of volume changes a by 0.38% and c by 0.24%.", "The integral of the spin density's size, which is 1.21 μB per atom, changes by −2.68% when squeezed and by +2.33% when stretched, so d ln m/d ln V is 1.25.", "The remaining notes are on the crystal's structure and ground state.", "In its magnetic order, a distortion strains the crystal by up to 1.8% and shifts atoms by up to 0.05 Å, which is averaged out in the structure that is given."]}, "run_times": {"this_property": ["r²SCAN relaxation in a fixed cell, 7 runs (12 atoms, 480 k-points, spin-polarised): from 22 s (2 steps) to 40 s (4 steps) on 16 vCPUs (AMD EPYC), summing to 3.6 min."]}}